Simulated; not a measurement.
{"formula": "Y6CTe3Se2", "space_group": "C2/m", "property": "Bader charges", "method": {"name": "r²SCAN+rVV10, with Bader's analysis of the density", "program": "our DFT code", "known_error": "In our tests on over 100 crystals, our DFT code's and VASP's mean charges of an element differed by 0.01 e in the median, and by about 0.3 e at most, in perchlorates, where our DFT code's match a calculation with all the electrons."}, "notes": ["A Bader charge is not an oxidation state: in a salt it's usually smaller, and in an alloy it also counts how the atoms share the space.", "Our own script averages the atoms' charges, and gives any maximum of the density on a bond between two like atoms of a non-metal or metalloid to those atoms.", "Electrons between the atoms, as in an electride, count as an atom's unless the density has a maximum there.", "The values leave out spin–orbit coupling."], "values": {"mean_charges_e": {"Y": 1.68, "C": -2.54, "Te": -1.42, "Se": -1.63}, "mean_basin_volumes_Å3": {"Y": 16.3, "C": 23.1, "Te": 38.9, "Se": 31.2}}, "structure": {"cell": {"a": 7.096, "b": 12.258, "c": 7.288, "beta": 108.82}, "sites": [["Y", "4i", 0.2257, 0, 0.7892], ["Y", "8j", 0.2159, 0.1491, 0.2022], ["C", "2a", 0, 0, 0], ["Te", "2d", 0, 0.5, 0.5], ["Te", "4h", 0, 0.1764, 0.5], ["Se", "4g", 0, 0.3352, 0]], "relaxed_in": "r²SCAN+rVV10", "starting_structure": "a calculated one from the Alexandria database"}, "ground_state": {"method": "r²SCAN+rVV10", "program": "our DFT code", "energy_above_hull_meV_per_atom": 3, "magnetic_order": "none"}, "run_times": {"this_property": ["Our DFT code, r²SCAN+rVV10 single point with Bader charges (12 atoms, 288 k-points): 24 s on 16 vCPUs (AMD EPYC)."]}}